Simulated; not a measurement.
{"material": "amorphous Sc₂O₃", "defect": "holes trapped by the film itself, singly and as a closed-shell pair", "method": "These results are calculated by density functional theory, in the hybrid HSE06 unless a key names another functional. The film is modelled by 6 periodic cells, with no surface, which were chosen from 11 for a low energy and a wide gap. First the learned potential PET-MAD-S 1.6 quenched them from the melt at about 300 K/ps, with springs to keep hot anions from pairing. r²SCAN then aged each by keeping whichever of over 100 local disturbances lowered it, and r²SCAN+rVV10 relaxed it to zero stress. Plain r²SCAN then relaxed its atoms once more. Each site is one cell, with the deepest trap that was found in it at each charge. A pair can lie elsewhere than a single carrier, or switch several bonds, so U needn't be one trap's. Our plane-wave PAW DFT code relaxed each charge at fixed volume and spin, first in r²SCAN (500 eV) from distorted starts and from the neighbouring charges' structures, and then in HSE06 (450 eV) from the best of those, at Γ. Spin–orbit coupling and zero-point motion are left out. Charged cells have Kumagai and Oba's correction, and vertical levels that of Gake et al., both in our own code, with the film's dielectric constants from perturbation theory in r²SCAN, at Γ in one to three of its cells.", "known_error": "In our tests, mostly on vacancies, H and main-group guests in oxides and nitrides, a site's thermodynamic level in HSE06 moved by 0.05 eV in VASP at the same structures (root mean square), by 0.2 in a cell four times as large, and by 0.2 with 60% more starts, which moved a mean of six sites by 0.1. Most hardly moved, and a few by 1 eV or more. Those starts moved HSE06's vertical levels by 0.4 eV, and formation energies in both HSE06 and r²SCAN by 0.2, apart from two sites in Si₃N₄. Where we compared them, HSE06's gaps of such cells lay from about 1.5 eV under measured ones (SiO₂ and AlN) to about 1 over (Nb₂O₅), so whether a level near an edge is in a real film's gap isn't settled.", "check_against_measurements": "In HSE06, eleven vertical levels in amorphous oxides were 0.9 eV from measured absorption, photoemission and detrapping energies (root mean square), which misses our bar of 0.6, though an absorption also has the attraction that these leave out. The error in a change was 1.2 eV, against 2.1 for predicting none. HSE06's thermodynamic levels in two silicate glasses failed against redox potentials in melts: under 80% of pairs were in order, and changes were worse than predicting none. A melt compensates each charge and these cells don't, and the errors follow the defect's charge, by about 1 eV for each unit.", "definitions": "A level is the Fermi level at which two relaxed charges are equal in energy, whatever barrier lies between them. A vertical level keeps the atoms of its first charge, and has no attraction between electron and hole. Each method's edges are its own highest filled and lowest empty levels of the same cell with nothing added. They can be tail states, and they and the film's own traps can lie on the miscoordinated atoms that a fast quench leaves. U is the level at which a charge gains an electron less that at which it loses one. A carrier counts as spread if under about half of it lies in a sphere of 15 atoms' volume. So small a cell can't hold a shallow, hydrogen-like state. A state with no unpaired electron is spin-restricted. Each method has its own state of each charge, which is the lowest that it found, except that one with a spread carrier has to be 0.7 eV lower to count. Charges that weren't tried can be lower, as the film itself can trap further carriers. A bond is any contact within 0.45 Å of the covalent radii's sum that no third atom bridges at over 80°. An atom's spin or share is that in its Voronoi cell.", "charges_tried": ["+2", "+1", "0"], "site": "5 of 6", "the_host_cells_atoms_by_number_of_bonds_in_r2scan": {"O": {"3": 8, "4": 53, "5": 2}, "Sc": {"5": 11, "6": 26, "7": 5}}, "structure_before_relaxing_made_from_the_r2scan_host": {"lattice_angstrom": [[10.518, -0.123, 0.108], [-0.118, 10.982, 0.083], [0.105, 0.084, 10.846]], "positions_angstrom": {"O1": [6.5, -0.03, 3.46], "O2": [6.84, 2.67, 5.05], "O3": [3.23, 4.29, 2.77], "O4": [3.95, -0.95, 3.33], "O5": [5.04, 7.86, 0.3], "O6": [5.99, 0.11, 6.39], "O7": [1.18, 1.28, 5.27], "O8": [9.23, 2.09, 10.16], "O9": [8.89, 8.97, 6.63], "O10": [5.4, 5.91, -1.46], "O11": [10.9, 10.58, 10.19], "O12": [6.25, -0.32, 0.74], "O13": [9.0, -0.37, 1.39], "O14": [6.27, 8.39, 5.98], "O15": [8.16, 3.49, 7.5], "O16": [5.26, 9.25, 8.31], "O17": [3.16, 1.71, 8.37], "O18": [5.86, 2.42, 2.44], "O19": [6.55, 3.13, 10.33], "O20": [8.63, 0.66, 7.03], "O21": [10.67, 5.75, 2.15], "O22": [0.53, 10.8, 7.45], "O23": [5.48, 3.18, 7.77], "O24": [0.5, 2.74, 8.07], "O25": [7.52, 6.22, 3.82], "O26": [0.6, 2.98, 2.21], "O27": [2.74, 4.35, 7.74], "O28": [1.46, 2.12, 10.8], "O29": [7.48, 7.95, 8.78], "O30": [11.72, 0.1, 1.99], "O31": [9.42, 0.78, 4.06], "O32": [5.35, 4.83, 4.64], "O33": [3.49, 9.95, 0.95], "O34": [5.79, 8.33, 3.07], "O35": [3.35, 1.62, 3.09], "O36": [3.02, 10.1, 9.26], "O37": [5.55, 5.5, 1.45], "O38": [8.7, 8.67, 3.5], "O39": [9.23, 3.96, 4.58], "O40": [8.34, 5.58, 9.3], "O41": [8.46, 2.61, 1.83], "O42": [0.13, 5.57, 7.64], "O43": [3.38, 10.1, 5.92], "O44": [1.27, 3.91, 5.24], "O45": [11.55, 6.57, 4.77], "O46": [8.19, 5.34, 1.13], "O47": [3.52, 7.18, 3.81], "O48": [-0.1, 8.02, 9.47], "O49": [8.73, 6.26, 6.18], "O50": [6.28, 5.56, 6.9], "O51": [2.6, 6.85, 1.38], "O52": [7.87, 8.06, 0.92], "O53": [2.52, 6.78, 9.68], "O54": [5.7, 11.73, 9.17], "O55": [8.25, 10.55, 9.48], "O56": [1.39, 8.05, 7.1], "O57": [3.48, 4.03, 10.62], "O58": [3.83, 2.79, 5.69], "O59": [3.76, 6.68, 6.73], "O60": [0.93, 9.63, 4.45], "O61": [-0.04, 8.36, 1.3], "O62": [3.76, 12.43, 0.53], "O63": [0.44, 4.79, 10.35], "Sc64": [4.93, 9.73, 10.27], "Sc65": [2.27, 8.16, 5.33], "Sc66": [4.77, 0.51, 2.03], "Sc67": [1.0, 6.9, 11.03], "Sc68": [4.08, 6.03, 10.86], "Sc69": [-0.15, 9.83, 2.69], "Sc70": [2.46, 0.13, 4.19], "Sc71": [1.27, 9.39, 8.56], "Sc72": [10.0, 0.84, 8.66], "Sc73": [1.88, 3.52, 9.44], "Sc74": [7.03, 6.83, 10.56], "Sc75": [2.06, 2.59, 6.62], "Sc76": [2.07, 5.88, 3.12], "Sc77": [4.53, 3.13, 3.89], "Sc78": [4.14, 10.96, 7.67], "Sc79": [3.9, 8.4, 2.1], "Sc80": [8.91, 6.89, 2.31], "Sc81": [9.2, 7.08, 8.05], "Sc82": [5.51, 6.31, 3.33], "Sc83": [9.27, 9.21, -0.13], "Sc84": [2.1, 6.3, 7.84], "Sc85": [7.44, 4.71, 5.33], "Sc86": [7.19, 9.55, 2.24], "Sc87": [7.39, 1.07, 10.39], "Sc88": [6.74, 4.52, 8.58], "Sc89": [9.63, 4.0, 8.81], "Sc90": [10.09, -0.31, 5.8], "Sc91": [7.99, 7.82, 5.19], "Sc92": [4.67, 2.43, 9.55], "Sc93": [5.48, 7.33, 7.62], "Sc94": [4.44, 4.57, 6.56], "Sc95": [2.24, 11.23, 10.89], "Sc96": [7.3, 9.84, 7.71], "Sc97": [10.63, 2.53, 4.25], "Sc98": [6.94, 1.9, 6.86], "Sc99": [2.62, 2.8, 1.51], "Sc100": [7.62, 1.66, 3.51], "Sc101": [6.74, 3.82, 1.28], "Sc102": [9.84, 4.16, 1.33], "Sc103": [5.27, 9.84, 4.9], "Sc104": [-0.06, 5.33, 5.59], "Sc105": [-0.33, 1.41, 0.99]}}, "gap_in_hse06_ev": 5.32, "gap_in_r2scan_ev": 4.04, "levels": [{"charges": "+2/+1", "above_valence_edge_in_hse06_ev": 1.58, "below_conduction_edge_in_hse06_ev": 3.74, "above_valence_edge_in_r2scan_ev": 0.67}, {"charges": "+1/0", "above_valence_edge_in_hse06_ev": 0.91, "below_conduction_edge_in_hse06_ev": 4.41, "above_valence_edge_in_r2scan_ev": 0.21}, {"charges": "+2/0", "above_valence_edge_in_hse06_ev": 1.25, "below_conduction_edge_in_hse06_ev": 4.07, "above_valence_edge_in_r2scan_ev": 0.44}], "vertical_levels": [{"from_charge": "+1", "to_charge": "+2", "above_valence_edge_in_hse06_ev": -0.61, "below_conduction_edge_in_hse06_ev": 5.93, "notes_on_hse06": ["Here it lies within the valence band."]}, {"from_charge": "+1", "to_charge": "0", "above_valence_edge_in_hse06_ev": 2.33, "below_conduction_edge_in_hse06_ev": 2.99}], "u_by_charge_in_hse06_ev": {"+1": -0.67}, "states_in_hse06": [{"charge": "+2", "unpaired_electrons": 0, "carriers": "bound", "lowest_of_the_charges_tried_at_fermi_levels": "below 1.25 eV", "correction_included_in_hse06_ev": 0.3, "new_bonds_between_anions": ["O17–O36 at 1.45 Å"], "trapped_pairs": [{"what": "two holes, in a new bond", "mainly_on": [{"atom": "O17", "bonds": "O at 1.45, Sc at 2.13, Sc at 2.26, Sc at 2.41 Å"}, {"atom": "O36", "bonds": "O at 1.45, Sc at 2.16, Sc at 2.26, Sc at 2.30, Sc at 2.54 Å"}]}], "unpaired_electrons_tried_in_either_method": [0], "starts": {"HSE06": 2, "r²SCAN": 11}, "largest_force_ev_per_angstrom": 0.02, "relaxed_positions_of_atoms_that_moved_over_0.15_angstrom": {"O4": [3.94, -0.84, 2.86], "O6": [6.17, 0.01, 6.27], "O15": [8.19, 3.33, 7.74], "O16": [5.02, 9.15, 8.24], "O17": [3.28, 1.26, 8.22], "O18": [5.89, 2.55, 2.56], "O21": [10.66, 5.88, 2.29], "O24": [0.58, 2.76, 8.22], "O27": [2.79, 4.2, 7.8], "O33": [3.01, 9.4, 0.18], "O36": [2.99, 10.97, 8.97], "O43": [3.51, 10.05, 5.57], "O44": [1.14, 3.8, 5.39], "O45": [11.71, 6.47, 5.0], "O47": [3.49, 7.36, 3.7], "O50": [6.34, 5.42, 6.93], "O53": [2.37, 6.19, 9.68], "O54": [5.81, 11.64, 9.07], "O56": [1.79, 8.18, 7.23], "O57": [3.58, 3.89, 10.68], "O59": [3.85, 6.49, 6.75], "O62": [3.76, 12.22, 0.52], "O63": [0.28, 4.78, 10.57], "Sc66": [4.96, 0.74, 2.07], "Sc70": [2.43, 0.13, 3.93], "Sc73": [1.86, 3.85, 9.6], "Sc78": [4.34, 10.79, 7.3], "Sc79": [3.83, 8.42, 1.84], "Sc95": [2.15, 11.21, 11.09], "Sc102": [9.8, 4.23, 1.63], "Sc103": [5.31, 9.69, 4.6]}}, {"charge": "+1", "unpaired_electrons": 1, "carriers": "bound", "correction_included_in_hse06_ev": 0.1, "atoms_with_most_spin": [{"atom": "O17", "spin": 0.84, "bonds": "Sc at 2.19, Sc at 2.23, Sc at 2.34, Sc at 2.75 Å"}], "other_minima": [{"uncorrected_energy_over_this_in_hse06_ev": 0.29, "unpaired_electrons": 1}], "unpaired_electrons_tried_in_either_method": [1], "starts": {"HSE06": 6, "r²SCAN": 7}, "largest_force_ev_per_angstrom": 0.006, "relaxed_positions_of_atoms_that_moved_over_0.15_angstrom": {"O17": [3.28, 1.66, 8.21], "O36": [3.02, 10.29, 9.21], "Sc78": [4.25, 10.83, 7.59]}}, {"charge": "0", "unpaired_electrons": 0, "lowest_of_the_charges_tried_at_fermi_levels": "above 1.25 eV", "unpaired_electrons_tried_in_either_method": [0], "starts": {"HSE06": 2, "r²SCAN": 3}, "largest_force_ev_per_angstrom": 0.006}]}